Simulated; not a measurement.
{"material": "amorphous Hf₅₇Si₃₅Mg₈ oxide", "nominal_atomic_percent": {"Hf": 19.52, "Mg": 2.74, "O": 65.75, "Si": 11.99}, "how_its_cells_were_made": "The learned potential PET-MAD-S 1.6 cooled 6 melts of about 100 atoms (starting temperature 4200 to 4500 K) at 93 to 99 K/ps, with its pressure corrected to DFT's, to 45% of their starting temperature, and then to 300 K in a few ps. VASP, in r²SCAN+rVV10 without spin, then relaxed each glass's atoms and volume at 0 K. Springs kept the hot anions from pairing. So fast a quench leaves more disorder than a real glass has, and the composition may really crystallise or unmix.", "cell": "Number 1 of 6. One cell's values scatter about the glass's.", "atoms_in_the_cell": {"Hf": 20, "Mg": 3, "O": 67, "Si": 12}, "structure": {"method": "A learned potential's quench, last relaxed in r²SCAN+rVV10 by our DFT code.", "cubic_cell_side_angstrom": 10.917, "positions_angstrom": {"Hf": [[10.75, 10.01, 2.54], [5.68, 8.69, 5.7], [9.8, 5.92, 6.1], [4.56, 9.87, 2.65], [7.73, 0.01, 1.46], [4.28, 5.9, 9.71], [5.1, 0.31, 7.61], [0.84, 6.81, 3.0], [2.16, 1.42, 2.57], [7.82, 3.49, 5.32], [10.84, 1.43, 10.29], [4.77, 3.86, 7.01], [6.11, 7.62, 0.72], [1.86, 4.14, 4.6], [8.87, 5.09, 2.7], [3.44, 5.11, 1.83], [10.04, 1.51, 4.19], [9.48, 7.63, 0.55], [3.65, 8.77, 8.68], [2.24, 9.96, 5.07]], "Mg": [[2.14, 5.32, 7.41], [7.33, 4.89, 8.72], [5.26, 3.23, 2.92]], "O": [[3.17, 3.22, 2.93], [9.53, 3.67, 6.4], [0.49, 8.58, 1.2], [0.85, 2.63, 3.75], [6.78, 1.07, 8.5], [6.02, 2.56, 4.57], [0.83, 9.88, 6.46], [0.94, 0.28, 3.86], [9.2, 5.52, 0.54], [0.78, 0.52, 1.27], [6.23, 1.07, 0.17], [4.29, 2.27, 9.95], [4.31, 1.98, 7.07], [10.44, 2.65, 8.67], [7.2, 6.44, 2.47], [4.4, 10.67, 9.59], [9.03, 5.76, 8.17], [6.43, 0.38, 3.13], [5.79, 0.07, 5.68], [2.06, 6.76, 1.26], [3.16, 6.85, 8.28], [10.41, 7.53, 9.73], [10.23, 3.02, 0.42], [3.88, 0.75, 1.28], [3.2, 4.06, 8.49], [3.05, 9.17, 1.67], [9.31, 0.81, 2.49], [0.43, 6.2, 7.51], [6.1, 9.64, 1.21], [5.3, 7.9, 2.77], [4.5, 6.37, 0.83], [9.79, 7.0, 2.62], [9.21, 3.29, 3.7], [5.45, 5.27, 8.29], [2.46, 5.72, 3.51], [8.11, 1.37, 5.13], [9.18, 10.07, 6.91], [5.93, 6.81, 5.09], [4.99, 7.83, 9.89], [3.36, 10.07, 7.03], [9.02, 9.45, 1.51], [0.27, 4.91, 1.89], [10.87, 0.03, 8.82], [0.3, 5.55, 4.69], [6.83, 3.78, 6.96], [2.27, 8.7, 10.12], [2.93, 4.48, 10.84], [5.05, 5.17, 3.25], [1.14, 3.59, 6.56], [4.04, 9.05, 4.58], [5.13, 3.69, 1.04], [3.39, 4.67, 5.86], [5.56, 9.04, 7.6], [7.46, 9.13, 5.04], [1.76, 2.18, 10.14], [8.61, 0.9, 10.6], [7.23, 3.23, 10.09], [9.72, 10.11, 4.34], [1.2, 8.64, 3.81], [0.27, 5.07, 9.89], [6.51, 5.52, 10.6], [10.65, 1.31, 6.4], [8.27, 5.37, 4.75], [9.59, 7.77, 5.7], [7.51, 3.85, 1.8], [3.37, 0.35, 3.76], [7.78, 7.92, 10.69]], "Si": [[6.59, 4.11, 0.5], [10.63, 10.71, 7.26], [2.05, 8.32, 0.72], [7.3, 1.59, 9.91], [2.95, 3.18, 9.85], [6.59, 1.0, 4.63], [8.99, 9.26, 5.5], [10.47, 6.17, 8.89], [10.73, 2.82, 7.12], [10.56, 4.58, 0.41], [5.89, 6.54, 3.5], [4.59, 0.88, 10.76]]}}, "density": {"method": "The volume that VASP's r²SCAN+rVV10 gave after the learned potential's quench.", "known_error": "It was 4% from the measured density (root mean square) in 45 oxide glasses and dense films.", "g_per_cm3": 6.45}, "thermal_conductivity": {"method": "Calculated by the harmonic theory of Allen and Feldman, in r²SCAN+rVV10 without spin, by our plane-wave PAW DFT code. That relaxed the cell's atoms again at its volume, to 0.003 eV/Å, and found its force constants by perturbation theory, at 500 eV and Γ. They were interpolated to 4×4×4 wavevectors, with the long-ranged forces of the Born charges. A mode's diffusivity sums its couplings to the others by the heat flux, and we gave that sum's delta function a Gaussian's standard deviation of 1.2 meV, which is four spacings of the lower half of the modes. The modes have Bose–Einstein statistics, and the structure is frozen at every temperature. Anharmonicity, the long free paths of sound waves, any electrons' heat and a film's interfaces are left out.", "known_error": "It usually reads low, and it failed its check on films. For about 55 bulk oxide glasses at room temperature, it gave a median 0.8 of the measured value, and 0.65 to 1.1 for eight in ten. About a quarter of those were measured as diffusivities, which we multiplied by our own heat capacities. For 19 oxide and nitride films the median was 0.8 too, but that range was 0.5 to 1.6, and it predicted the changes between one laboratory's films no better than assuming none. In–Zn and In–Ga–Zn oxides read 0.45 to 0.75, and no oxide of Hf or Zr could be checked. Other temperatures are nearly unchecked, and the cold values can be much lower still, as Si₃N₄'s was at 100 K.", "at_300_k_w_per_m_k": 0.671, "along_x_y_and_z_at_300_k_w_per_m_k": [0.675, 0.687, 0.65], "by_temperature_w_per_m_k": {"100 K": 0.334, "150 K": 0.46, "200 K": 0.553, "250 K": 0.621, "300 K": 0.671, "400 K": 0.736, "500 K": 0.775, "600 K": 0.799}}, "dielectric_response": {"method": "Perturbation theory in r²SCAN+rVV10 by our DFT code, on a shifted 2×2×2 mesh, with the ions' part from the harmonic modes at Γ. One soft mode can dominate that part in a cell.", "known_error": "These weren't themselves checked against measurements. In 356 oxide cells both constants were a median 2% above those of a method in VASP, whose static constant erred by about 25% against measured oxides. That one was 1.6 to 1.8 times too high for five of nine films with much La or Zr, and only 0.4 to 0.6 of the four highest measured constants, those of Nb₂O₅, SrTa₂O₆, LaLuO₃ and a bismuth borate.", "electronic_dielectric_constant": 3.45, "static_dielectric_constant": 11.5, "mean_born_charges_e": {"Hf": 4.73, "Mg": 2.15, "O": -2.12, "Si": 3.44}}, "run_times": ["r²SCAN+rVV10 relaxation, perturbation theory with a field and Allen–Feldman sums in our DFT code (102 atoms): 718 s on 16 vCPUs (AMD EPYC)."]}